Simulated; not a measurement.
{"formula": "Ta3N5", "space_group": "Cmcm", "property": "point defect", "of": {"defect": "N vacancy", "site": ["N", "8f", 0, 0.047, 0.1188]}, "method": {"name": "HSE06 supercell at one k-point, with the atoms relaxed from where r²SCAN left them after a search in PBEsol, and corrected for its size, with r²SCAN's changes of energy in a larger supercell of 160 atoms", "program": "VASP 6.6.1, with our DFT code for the band gap and the permittivities, and pydefect 0.10.1 for the correction", "known_error": "Seven anion vacancies' levels were 0.5 eV from measured ones on average; those tests had no larger supercell and no relaxation in the hybrid."}, "notes": ["An element's sites are numbered in the order in which the structure lists them.", "The remaining notes are on the crystal's structure and ground state.", "The gap in r²SCAN is typically 20 to 30% too narrow, by our tests."], "caution": "Some of these results are doubtful; see the notes after them.", "values": {"host_band_gap_eV": 2.24, "stable_charges": null, "transition_levels": [{"charges": "+3/+1", "above_valence_band_eV": 1.94, "below_conduction_band_eV": 0.3}, {"charges": "+1/0", "above_valence_band_eV": null, "below_conduction_band_eV": null}]}, "structure": {"cell": {"a": 3.873, "b": 10.26, "c": 10.296}, "sites": [["Ta", "4c", 0, 0.1968, 0.25], ["Ta", "8f", 0, 0.1334, 0.56], ["N", "4c", 0, 0.7631, 0.25], ["N", "8f", 0, 0.047, 0.1188], ["N", "8f", 0, 0.3079, 0.0741]], "relaxed_in": "r²SCAN", "starting_structure": "a measured one from the Crystallography Open Database"}, "ground_state": {"method": "r²SCAN", "program": "our DFT code", "energy_above_hull_meV_per_atom": 0, "magnetic_order": "none"}, "notes_on_the_results": {"notes": ["Charges from +3 to +1 were calculated, in a supercell of 80 atoms whose images lie 10.3 Å apart. There, at one mean-value k-point, away from Γ, VASP relaxed 16 defect structures with PBEsol, and then, with r²SCAN, the best at each charge that the defect held. A relaxation stops, often at its first step in the second functional, once it is predicted to gain under 4 meV more in the first or 8 meV in the second, and that gain is counted. One that runs out of steps may have up to 50 meV left. The size correction (after Kumagai and Oba) uses a static permittivity of 33 to 56 by axis. Each of three sites of N had its own search through the charges. The numbers here are for the site N2, on which the defect costs least in r²SCAN, to within 0.1 eV, in mid-gap.", "VASP then relaxed the perfect cell and three of the defect's structures in HSE06, on the same lattice. The perfect cell's atoms moved by up to 0.01 Å, which gained 0.02 eV, and the defect's structures were given the same moves beforehand. The valence-band top is the perfect cell's highest level, moved by r²SCAN's step from its k-point to the true top, and the gap of 2.2 eV is HSE06's by our DFT code. These values leave out spin–orbit coupling, which hardly changes the ground state's gap.", "The study in r²SCAN has these doubts. A separate search, for the crystal's doping limits, found this defect lower in the first supercell, with a formation energy at the valence-band top of −0.19 eV at a charge of +1, though perhaps on another site. So a stable charge or a level may be missing or wrong here. No charge more negative than +1 was calculated. The defect may rearrange again to take more carriers, so which of those are stable isn't known. The hybrid started only from its structures, so a level beside a charge of 0 isn't settled here either.", "With r²SCAN, VASP also relaxed the states that are stable or nearly so in a larger supercell, of 160 atoms whose images lie 12.9 Å apart, and corrected them likewise. That changed their energies by −0.15 eV at +3, −0.04 eV at +2 and +0.02 eV at +1. HSE06 wasn't run in that cell, and its energies at those charges are given the same changes.", "As the Fermi level rises through the gap, the defect's charge seems to go from +3 to +1, then 0. (+3/+1) lies 1.94 eV above the valence-band top and 0.30 eV below the conduction-band bottom. It takes more than one electron at once, but there the charge +2 lies 0.02 eV higher, so near that a negative U isn't shown. (+1/0) is shallow: no supercell had that charge, and a hydrogen-like model with a calculated band mass of 0.46 free-electron masses binds it by under 0.01 eV.", "Counting from the valence-band top, the study from r²SCAN's energies, in the same gap, has (+3/+1) at 1.83 eV; (+1/0) shallow, under 0.01 eV from the conduction-band bottom by a hydrogen-like model. Not all of that study's levels are settled.", "At a charge of +3, its 3 nearest Ta (at first 1.95 to 2.05 Å away) move about 0.3 Å outwards. At a charge of +1, its 3 nearest Ta (at first 1.95 to 2.05 Å away) move about 0.15 Å outwards.", "The defect's own relaxation in HSE06 gained 0.02 eV at +3, 0.02 eV at +2 and 0.01 eV at +1.", "The following capture's numbers are only for information, and aren't settled, since one of its two states isn't counted as stable. At a charge of +1 the defect can capture a hole from the valence-band top, which frees 1.92 eV. The atoms then move, by 2.7 amu^½ Å in mass-weighted distance, and give 0.51 eV to phonons, so the emission peaks at 1.41 eV. Of that relaxation, 0.17 eV is the correction for the cell's size, mostly for the ions' polarisation beyond it. The motion and its forces are only those within the cell. By the forces that set off that motion, the phonons' mean energy is 55 meV, and so the Huang–Rhys factor is 9.3. That makes the band 0.40 eV wide at half its height in the cold, and 0.45 eV at 300 K. The two states' parabolas cross 0.96 eV up, which is the classical barrier to capture without light. Any error in HSE06's gap passes into these energies. This capture is at the level (+2/+1), 1.92 eV above the valence-band top and 0.32 eV below the conduction-band bottom. That isn't among the levels above, since the state at a charge of +2 misses being stable by 0.02 eV where it comes nearest. In that state, with one unpaired electron and 55% of the atoms' spin on three Ta, its 3 nearest Ta (at first 1.95 to 2.05 Å away) move about 0.2 Å outwards.", "No run was made at a charge of 0, so a deeper state there isn't ruled out. No run was made at a negative charge, since the search stops where PBEsol shows no level of the defect's own for more electrons, so such a state isn't ruled out.", "The levels on the other sites are only for information, and are from r²SCAN's energies in the first supercell, counted from HSE06's valence-band top. On N3 it costs 0.22 eV more in mid-gap, and has (+3/+2) at 1.40 eV; (+2/+1) at 1.40 eV; (+1/0) not settled. On N1 it costs 0.46 eV more in mid-gap, and has (+3/+2) at 1.45 eV; (+2/+1) at 1.47 eV; (+1/0) shallow, under 0.01 eV from the conduction-band bottom by a hydrogen-like model. So a lower state on another site may have been missed."]}, "run_times": {"this_property": ["Our DFT code, r²SCAN single point (16 atoms, 48 k-points): 7 s on 4 vCPUs (AMD EPYC).", "Our DFT code, HSE06 single point with band energies (16 atoms, 81 k-points, bands at 10 k-points): 2.4 min on 16 vCPUs (AMD EPYC).", "Our DFT code, r²SCAN single point with band energies (16 atoms, 96 k-points, bands at 4 k-points): 10 s on 4 vCPUs (AMD EPYC).", "Our DFT code, r²SCAN DFPT Γ-point phonons, permittivity and Born charges with their ground state (16 atoms, 80 k-points, further k-points of its own for the field's response): 58 s on 16 vCPUs (Intel Xeon).", "pydefect, finite-size charge corrections, 33 runs: 2 to 3 s each on 4 vCPUs, summing to 75 s.", "Its runs, timed or not, include those on the perfect crystal, and the semilocal search for the defect's structures."]}}